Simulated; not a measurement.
{"formula": "NaCuZr2F11", "space_group": "P-1", "property": "magnetic ground state among collinear orders", "method": {"name": "r²SCAN", "program": "dft", "known_error": "On insulators without a U in our tests, it told rightly whether a magnet has a net moment or is an antiferromagnet in 124 of 135, missed measured ordered moments by 0.4 μB on average, and gave an order to 9 of 22 that really have none. Its competing phases and elements may have used one too. Put on one zero, their energies agreed within 0.13 meV per atom in nine of ten, but about one magnetic run in fifty ended in another state."}, "notes": ["The moments are spins alone, and a site's is that within a sphere whose radius is about 0.4 of its atom's shortest bond.", "A label such as F3 counts that element's sites, in the structure's order."], "caution": "Some of these results are doubtful; see the notes after them.", "values": {"magnetic_order": "ferromagnetic", "kind_of_order_is_decided_in_this_method": false, "net_moment_μB_per_formula_unit": 1.0, "magnetisation_T": 0.056, "site_moments_μB": {"Cu": 0.8, "F3": 0.04, "F4": 0.05}}, "structure": {"cell": {"a": 5.426, "b": 5.776, "c": 7.657, "alpha": 110.5, "beta": 96.31, "gamma": 106.27}, "sites": [["Na", "1a", 0, 0, 0], ["Cu", "1g", 0, 0.5, 0.5], ["Zr", "2i", 0.4853, 0.2679, 0.7636], ["F", "1f", 0.5, 0, 0.5], ["F", "2i", 0.1997, 0.9326, 0.7226], ["F", "2i", 0.2013, 0.3802, 0.6512], ["F", "2i", 0.2542, 0.5098, 0.3481], ["F", "2i", 0.2247, 0.8011, 0.1145], ["F", "2i", 0.3612, 0.3316, 0.0294]], "relaxed_in": "r²SCAN", "starting_structure": "a calculated one from the Materials Project"}, "ground_state": {"method": "r²SCAN", "program": "dft", "energy_above_hull_meV_per_atom": 13}, "notes_on_the_results": {"notes": ["The lowest orders that were compared lie within 1 meV per magnetic atom of each other, so in this method the crystal would order only below about 10 K, if at all, unless other pairs of spins couple more strongly.", "The magnetic order is undecided, since the lowest states are too close to rank with confidence. One of them has opposed spins and no net moment, and the values are for another.", "This is the lowest state found from nine collinear starts. With the full k-points, and relaxed only where that promised a gain, the best other state, in which the share of Cu–Cu pairs that are opposed is all at 5.43 Å, all at 5.78 Å and none at 7.66 Å, lies within 0.1 meV per Cu of it.", "Without a U, the gap in r²SCAN of a compound with moments on an open d shell can be several times too narrow."]}}